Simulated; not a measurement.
{"formula": "Tb3NS3", "space_group": "Pnma", "property": "orbital make-up of the electronic states", "method": {"name": "r²SCAN, with Löwdin's projections of the states", "program": "our DFT code", "known_error": "In our tests on 61 crystals, our DFT code and VASP agreed within 0.05 eV on a centre and 1 point on a share nine times in ten, but another choice of orbitals often changes a share by 10 to 60% of itself, and typically moves a centre by 0.1 eV, or by 0.3 for an early metal's d and 0.7 for a metal's p."}, "notes": ["Our DFT code projects the states on free atoms' orbitals, made orthogonal by Löwdin's method, and our own script averages over energy, so counts and shares are approximate.", "A shell's centre is the mean energy of the middle 80% of its filled states, over all its element's atoms, and its marks are the means around their 10% and 90% points. Its count includes its share of the bonds, so a formally empty shell has one too.", "What a shell has below the lowest energy that is counted, as in the 2s bands of N, O and F, is left out, so its count can be short.", "Energies are from the valence-band top, and states are counted down to −12 eV. A shell may have gaps between its marks, so its centre is a mean and needn't be a level. Weight in a distant band can pull a mark far out, and the centre too.", "The shares of the highest filled and the lowest empty state are means over any states that are degenerate with them. Those within 0.3 eV can differ, since a flatter band nearby can outweigh that state.", "The rest of the states lies in shells that aren't named, such as most elements' outer s, or in no orbital, as between the atoms. Most metals' empty p shells aren't projected on, so their neighbours' counts and shares take in part of that weight.", "The d shell of Tb is wide enough to take in part of the neighbours' states, so its weight in the filled states can be too high.", "The remaining notes are on the crystal's structure and ground state.", "Tb is calculated as trivalent, with its 4f electrons held in the core, so their moment and levels are left out. Its PAW file is pslibrary's, regenerated with an added f projector that was set by agreement with VASP.", "The gap in r²SCAN is typically 20 to 30% too narrow, by our tests."], "caution": "The crystal's structure or ground state is in some doubt; see the notes after the results.", "structure": {"cell": {"a": 11.979, "b": 3.843, "c": 12.904}, "sites": [["Tb", "4c", 0.048, 0.25, 0.1434], ["Tb", "4c", 0.0668, 0.25, 0.6317], ["Tb", "4c", 0.2115, 0.25, 0.86], ["N", "4c", 0.0349, 0.25, 0.7982], ["S", "4c", 0.0931, 0.25, 0.4], ["S", "4c", 0.2759, 0.25, 0.1919], ["S", "4c", 0.3671, 0.25, 0.4908]], "relaxed_in": "r²SCAN", "starting_structure": "a calculated one from the Materials Project"}, "values": {"filled_shells": {"Tb 5d": {"electrons_per_atom": 1.7, "centre_eV": -2.74, "lower_mark_eV": -9.4, "upper_mark_eV": -0.9}, "N 2p": {"electrons_per_atom": 4.1, "centre_eV": -1.2, "lower_mark_eV": -2.7, "upper_mark_eV": -0.4}, "S 3p": {"electrons_per_atom": 4.8, "centre_eV": -2.22, "lower_mark_eV": -3.5, "upper_mark_eV": -0.7}}, "shares_within_0.3_eV_of_the_valence_band_top_percent": {"S 3p": 53, "N 2p": 37, "Tb 5d": 7, "the rest": 3}, "shares_within_0.3_eV_of_the_conduction_band_bottom_percent": {"Tb 5d": 80, "S 3p": 11, "N 2p": 2, "the rest": 7}, "shares_of_the_highest_filled_state_percent": {"S 3p": 61, "N 2p": 30, "Tb 5d": 7, "the rest": 2}, "shares_of_the_lowest_empty_state_percent": {"Tb 5d": 80, "S 3p": 10, "N 2p": 2, "the rest": 9}}, "ground_state": {"method": "r²SCAN", "program": "our DFT code", "energy_above_hull_meV_per_atom": 3, "magnetic_order_without_4f_moments": "none"}, "notes_on_the_results": {"notes": ["The remaining notes are on the crystal's structure and ground state.", "Learned potentials relaxed some other structures of this formula and put them higher, and DFT didn't calculate them, so one may still be lower."]}, "run_times": {"this_property": ["Our DFT code, r²SCAN single point with density of states (28 atoms, 63 k-points, 375-point k-mesh for the density of states): 88 s on 16 vCPUs (AMD EPYC)."]}}